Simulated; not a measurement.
{"material": "amorphous Y₀.₈Ta₀.₂O₁.₇ on Si₃Ge", "family": "amorphous insulators on silicon, germanium and other cubic channels", "design": {"channel": "Si3Ge", "host": "Y", "guest": "Ta", "share": 0.2, "nitrogen": 0}, "what": "one periodic stack of amorphous Y₀.₈Ta₀.₂O₁.₇ and Si₃Ge(001), with two interfaces", "formula": "Ta8Y32Ge24O84Si64", "method": "A stack is periodic, with two abrupt interfaces on Si₃Ge(001), and has no native oxide, interlayer, hydrogen or fixed charge. The insulator has just enough extra anions to take the electrons of the faces' cut bonds. The channel is an unstrained, ordered cell of eight atoms, and not a random alloy. The insulator was melted and quenched between the faces by the learned potential PET-MAD, with every mass set to 25 u, under restraints that keep the channel whole, its back bonds free of anions, the anions apart and the film unpolarised. Then r²SCAN relaxed it for up to about eight steps at one k-point, with the channel's inner planes held, and lined up the two sides by the potentials at their atoms. The insulator's edges are medians over 6 cells of the glass alone, which PET-MAD quenched and r²SCAN relaxed. They are from PBE0 with 1/ε∞ of exact exchange, in one snapshot of PET-MAD's zero-point and 300 K vibrations. The channel's edges are HSE06's at r²SCAN's lattice, with the valence edge raised as spin–orbit coupling raises r²SCAN's. The code is our DFT code, but for the channel's lattice and spin–orbit shift and the glass's ε∞, which are VASP's.", "check_against_measurements": {"summary": "This method failed its check, against internal photoemission from one group on 12 channels and photoemission from seven groups on silicon. Between channels, a change in the insulator's conduction edge over the channel's valence edge was 0.68 eV off (root mean square), where 0.5 was allowed and predicting no change gives 0.70. A change of insulator was 0.69 eV off for electrons, against 0.64, and 0.87 for holes, against 0.92. Without silica, both were about twice as far off as predicting no change. Against internal photoemission, the conduction edges of insulators other than silica lay 0.5 eV too low on silicon, on average, and 0.5 eV too high on germanium. Barriers for holes were 0.7 eV too high on average, and Al₂O₃'s and HfO₂'s on silicon 0.9 to 2.3 eV too high. Nine of the alloy channels weren't compared, SiGe among them. The channel's gap, which the barrier for electrons subtracts, is unchecked, as are the density, the permittivity and the bonds.", "properties": {}}, "caveats": ["The potential feels no long-range field, and it sets where the ions near the interface end up, and so the interface's dipole. Melting eight pairs again in r²SCAN moved their mean barriers by up to 0.7 eV, and the standard errors leave that out.", "A stack has a gap if r²SCAN gives it over 0.3 eV at its one k-point. The others are averaged in, and the mean is unsound if they are the majority.", "By our own rule, a cell is partly crystallised if its cations' strongest Bragg peak is over half a perfect crystal's. Glassy ones have 0.15 to 0.4 of it, and some lie between.", "The hybrid's gaps of these glasses can miss those of real films by about 2 eV either way. Silica's is 9.9 eV against a measured 8.9 (Afanas'ev and Stesmans, 2000)."], "against_photoemission": "This very pair wasn't compared. In the check's Y₂O₃ on Si, the insulator's conduction edge over the channel's valence edge is 0.13 eV below the median of 2 series of measurements (whose values span 0.4 eV), and the barrier for holes is 0.14 eV below the median of 2 series of measurements (whose values span 0.8 eV). This design may miss by another amount.", "this_stack": {"electron_barrier_ev": 1.497, "hole_barrier_ev": 3.425, "r2scan_gap_at_one_k_point_ev": 0.98}, "mean_of_all_stacks": {"electron_barrier_ev": 1.748, "hole_barrier_ev": 3.175, "percent_with_a_gap": 100.0}, "partly_crystallised": false, "strongest_bragg_peak_of_the_cations": 0.314, "mean_atom_of_the_channel_faces": {"bonds_to_insulator_anions": 2.0, "bonds_to_insulator_cations": 0.0, "bonds_along_the_face": 0.0, "share_with_under_four_bonds": 0.0}, "largest_force_left_ev_angstrom": 0.089, "quench_ps": 13.8, "structure_from_learned_potential": {"lattice_angstrom": [[10.99, 0.0, 0.0], [0.0, 10.99, 0.0], [0.0, 0.0, 30.652]], "sites_fractional": [["Si", 0.9824, 0.9828, 0.4546], ["Si", 0.2678, 0.2657, 0.4422], ["Si", 0.9764, 0.4831, 0.4551], ["Si", 0.2772, 0.7652, 0.4534], ["Si", 0.4683, 0.9865, 0.4495], ["Si", 0.7763, 0.2705, 0.4524], ["Si", 0.4815, 0.4613, 0.4508], ["Si", 0.7718, 0.7735, 0.4607], ["Ge", 0.1204, 0.3842, 0.4055], ["Si", 0.3745, 0.1234, 0.4001], ["Ge", 0.1258, 0.8698, 0.4087], ["Si", 0.3824, 0.6217, 0.4089], ["Ge", 0.6278, 0.3661, 0.405], ["Si", 0.8815, 0.127, 0.4079], ["Ge", 0.6252, 0.8735, 0.4114], ["Si", 0.8723, 0.6289, 0.4107], ["Si", 0.0019, 0.25, 0.3602], ["Ge", 0.2447, 0.9968, 0.3584], ["Si", 0.9979, 0.7468, 0.3617], ["Ge", 0.2521, 0.5059, 0.3599], ["Si", 0.5018, 0.2471, 0.3577], ["Ge", 0.7498, 0.0014, 0.362], ["Si", 0.5039, 0.7484, 0.362], ["Ge", 0.7512, 0.5046, 0.3609], ["Si", 0.1236, 0.1264, 0.3137], ["Si", 0.3764, 0.3736, 0.3137], ["Si", 0.1236, 0.6264, 0.3137], ["Si", 0.3764, 0.8736, 0.3137], ["Si", 0.6236, 0.1264, 0.3137], ["Si", 0.8764, 0.3736, 0.3137], ["Si", 0.6236, 0.6264, 0.3137], ["Si", 0.8764, 0.8736, 0.3137], ["Si", 0.9986, 0.0014, 0.2699], ["Si", 0.2514, 0.2486, 0.2699], ["Si", 0.9986, 0.5014, 0.2699], ["Si", 0.2514, 0.7486, 0.2699], ["Si", 0.4986, 0.0014, 0.2699], ["Si", 0.7514, 0.2486, 0.2699], ["Si", 0.4986, 0.5014, 0.2699], ["Si", 0.7514, 0.7486, 0.2699], ["Ge", 0.1236, 0.3736, 0.2251], ["Si", 0.3764, 0.1264, 0.2251], ["Ge", 0.1236, 0.8736, 0.2251], ["Si", 0.3764, 0.6264, 0.2251], ["Ge", 0.6236, 0.3736, 0.2251], ["Si", 0.8764, 0.1264, 0.2251], ["Ge", 0.6236, 0.8736, 0.2251], ["Si", 0.8764, 0.6264, 0.2251], ["Si", 0.9986, 0.2486, 0.1793], ["Ge", 0.2514, 0.0014, 0.1793], ["Si", 0.9986, 0.7486, 0.1793], ["Ge", 0.2514, 0.5014, 0.1793], ["Si", 0.4986, 0.2486, 0.1793], ["Ge", 0.7514, 0.0014, 0.1793], ["Si", 0.4986, 0.7486, 0.1793], ["Ge", 0.7514, 0.5014, 0.1793], ["Si", 0.1236, 0.1264, 0.1345], ["Si", 0.3764, 0.3736, 0.1345], ["Si", 0.1236, 0.6264, 0.1345], ["Si", 0.3764, 0.8736, 0.1345], ["Si", 0.6236, 0.1264, 0.1345], ["Si", 0.8764, 0.3736, 0.1345], ["Si", 0.6236, 0.6264, 0.1345], ["Si", 0.8764, 0.8736, 0.1345], ["Si", 0.9915, 0.0088, 0.091], ["Si", 0.2537, 0.2545, 0.0878], ["Si", 0.9978, 0.5003, 0.0903], ["Si", 0.2447, 0.7587, 0.0929], ["Si", 0.4965, 0.0064, 0.0888], ["Si", 0.7509, 0.2475, 0.0883], ["Si", 0.4948, 0.5012, 0.0908], ["Si", 0.7485, 0.7515, 0.0922], ["Ge", 0.1209, 0.3806, 0.042], ["Si", 0.3868, 0.1403, 0.0412], ["Ge", 0.1248, 0.8909, 0.0485], ["Si", 0.3629, 0.6313, 0.0509], ["Ge", 0.6249, 0.3789, 0.0456], ["Si", 0.8701, 0.1201, 0.0406], ["Ge", 0.6219, 0.8731, 0.0468], ["Si", 0.8746, 0.6302, 0.0486], ["Si", 0.0068, 0.2402, 0.9998], ["Ge", 0.2299, 0.0373, 0.9986], ["Si", 0.9961, 0.7618, 0.0092], ["Ge", 0.2153, 0.5555, 0.9982], ["Si", 0.5169, 0.2625, 0.9939], ["Ge", 0.7695, 0.9501, 0.9924], ["Si", 0.4979, 0.7368, 0.0081], ["Ge", 0.7269, 0.5335, 0.0008], ["O", 0.8485, 0.4013, 0.8671], ["Y", 0.8922, 0.238, 0.8202], ["O", 0.6801, 0.7955, 0.6574], ["O", 0.1549, 0.6662, 0.8718], ["Ta", 0.3817, 0.5568, 0.7052], ["Y", 0.5291, 0.5608, 0.5622], ["O", 0.4764, 0.4308, 0.7401], ["O", 0.1865, 0.1951, 0.6452], ["O", 0.3358, 0.5339, 0.5764], ["O", 0.0269, 0.5335, 0.5004], ["O", 0.5306, 0.3681, 0.5872], ["Y", 0.3463, 0.7402, 0.6151], ["O", 0.3645, 0.1818, 0.5656], ["Y", 0.0628, 0.6789, 0.6565], ["Ta", 0.2449, 0.2861, 0.8322], ["O", 0.2484, 0.1087, 0.8493], ["O", 0.8759, 0.375, 0.466], ["O", 0.601, 0.6367, 0.9954], ["O", 0.8862, 0.134, 0.8892], ["O", 0.0992, 0.6821, 0.9815], ["Y", 0.0797, 0.1571, 0.7199], ["O", 0.6852, 0.565, 0.8049], ["O", 0.1016, 0.7956, 0.797], ["O", 0.2817, 0.5766, 0.9465], ["O", 0.1645, 0.7151, 0.5921], ["Y", 0.0061, 0.3189, 0.629], ["O", 0.759, 0.4946, 0.9464], ["Y", 0.0917, 0.0971, 0.9007], ["Ta", 0.3003, 0.0668, 0.657], ["Ta", 0.9893, 0.972, 0.6291], ["Y", 0.7362, 0.7918, 0.58], ["O", 0.0268, 0.0178, 0.5041], ["O", 0.2024, 0.2832, 0.7633], ["O", 0.0753, 0.27, 0.8574], ["O", 0.2, 0.2011, 0.4814], ["O", 0.9592, 0.8313, 0.5908], ["O", 0.3114, 0.4133, 0.6813], ["Y", 0.1407, 0.5338, 0.5579], ["Y", 0.3324, 0.3444, 0.611], ["Y", 0.6319, 0.2474, 0.6315], ["O", 0.6109, 0.1968, 0.9592], ["O", 0.0428, 0.3483, 0.7057], ["O", 0.2553, 0.9946, 0.944], ["Y", 0.6289, 0.7566, 0.7828], ["Y", 0.238, 0.7867, 0.9276], ["Ta", 0.6728, 0.1323, 0.7594], ["O", 0.4286, 0.5426, 0.8389], ["O", 0.0763, 0.8929, 0.8967], ["O", 0.5294, 0.0274, 0.8725], ["O", 0.3548, 0.8259, 0.8727], ["O", 0.7335, 0.9632, 0.7504], ["O", 0.4291, 0.1923, 0.6602], ["O", 0.7213, 0.2209, 0.4988], ["O", 0.5649, 0.639, 0.9091], ["Y", 0.8286, 0.5351, 0.7524], ["Y", 0.8133, 0.1319, 0.5582], ["O", 0.5433, 0.4727, 0.4991], ["O", 0.815, 0.7283, 0.7563], ["Y", 0.3986, 0.9858, 0.8213], ["O", 0.1483, 0.3371, 0.5757], ["O", 0.1854, 0.456, 0.8179], ["O", 0.2751, 0.069, 0.717], ["O", 0.5164, 0.7815, 0.5721], ["Y", 0.3858, 0.2564, 0.7315], ["Y", 0.7565, 0.984, 0.8697], ["O", 0.4242, 0.8009, 0.9683], ["Y", 0.7294, 0.5915, 0.8761], ["Y", 0.7533, 0.9693, 0.6779], ["Y", 0.5235, 0.2527, 0.5243], ["Y", 0.7765, 0.3017, 0.9224], ["O", 0.7049, 0.9403, 0.9397], ["O", 0.6124, 0.1252, 0.5754], ["O", 0.9695, 0.0981, 0.772], ["O", 0.1545, 0.9531, 0.6455], ["O", 0.7287, 0.1155, 0.819], ["O", 0.9421, 0.3111, 0.9611], ["Y", 0.0345, 0.4803, 0.8642], ["Y", 0.172, 0.146, 0.5453], ["O", 0.2182, 0.7156, 0.4983], ["O", 0.9741, 0.4303, 0.7897], ["O", 0.3744, 0.8765, 0.4661], ["O", 0.7936, 0.9815, 0.6078], ["O", 0.1071, 0.1443, 0.9776], ["O", 0.4083, 0.2657, 0.8104], ["Y", 0.5535, 0.4143, 0.8073], ["O", 0.9024, 0.8942, 0.8322], ["O", 0.2667, 0.6718, 0.6761], ["O", 0.2504, 0.9571, 0.5549], ["O", 0.3815, 0.35, 0.4645], ["O", 0.7212, 0.3009, 0.7705], ["O", 0.676, 0.1491, 0.6953], ["O", 0.4271, 0.3365, 0.9618], ["O", 0.5018, 0.0586, 0.4945], ["Y", 0.1079, 0.8403, 0.5375], ["O", 0.8798, 0.8773, 0.4674], ["O", 0.9014, 0.8484, 0.9823], ["O", 0.5084, 0.1041, 0.7649], ["O", 0.4773, 0.5816, 0.6446], ["O", 0.8166, 0.2729, 0.6059], ["O", 0.9198, 0.6506, 0.8634], ["Ta", 0.6384, 0.6314, 0.6644], ["O", 0.0289, 0.5827, 0.7242], ["Y", 0.4479, 0.9811, 0.5601], ["Y", 0.3032, 0.6762, 0.817], ["Ta", 0.0259, 0.7847, 0.8518], ["O", 0.2638, 0.5632, 0.7523], ["O", 0.5339, 0.658, 0.7187], ["Y", 0.5354, 0.8312, 0.9063], ["O", 0.5864, 0.3553, 0.881], ["O", 0.0052, 0.1038, 0.5873], ["O", 0.7322, 0.7414, 0.5102], ["O", 0.9373, 0.0923, 0.6726], ["O", 0.9416, 0.859, 0.6813], ["O", 0.4347, 0.8143, 0.7899], ["O", 0.6918, 0.6082, 0.6042], ["Ta", 0.1127, 0.4527, 0.7514], ["Y", 0.4719, 0.2059, 0.8994], ["O", 0.7413, 0.5184, 0.6893], ["Y", 0.9322, 0.8861, 0.7598], ["Y", 0.4344, 0.4958, 0.9097], ["O", 0.3095, 0.3339, 0.886], ["O", 0.6712, 0.8, 0.8522], ["O", 0.028, 0.516, 0.6211], ["O", 0.3996, 0.9423, 0.6321]]}, "structure_after_r2scan": {"lattice_angstrom": [[10.99, 0.0, 0.0], [0.0, 10.99, 0.0], [0.0, 0.0, 30.652]], "sites_fractional": [["Si", 0.9855, 0.9792, 0.4508], ["Si", 0.2673, 0.2612, 0.4399], ["Si", 0.977, 0.4824, 0.4523], ["Si", 0.2782, 0.7641, 0.4501], ["Si", 0.4696, 0.9844, 0.4464], ["Si", 0.7792, 0.2669, 0.4498], ["Si", 0.4813, 0.4565, 0.449], ["Si", 0.7725, 0.7726, 0.4566], ["Ge", 0.1216, 0.3827, 0.4045], ["Si", 0.3749, 0.1217, 0.3984], ["Ge", 0.1276, 0.8672, 0.4063], ["Si", 0.3841, 0.6193, 0.408], ["Ge", 0.6281, 0.3632, 0.4039], ["Si", 0.8851, 0.126, 0.4061], ["Ge", 0.6248, 0.8723, 0.4093], ["Si", 0.8725, 0.6274, 0.4091], ["Si", 0.0026, 0.2507, 0.3589], ["Ge", 0.245, 0.9961, 0.3571], ["Si", 0.9972, 0.7457, 0.3604], ["Ge", 0.2529, 0.5054, 0.359], ["Si", 0.5015, 0.2463, 0.3567], ["Ge", 0.7511, 0.0016, 0.3609], ["Si", 0.503, 0.7472, 0.3607], ["Ge", 0.7512, 0.5032, 0.36], ["Si", 0.1236, 0.1264, 0.3137], ["Si", 0.3764, 0.3736, 0.3137], ["Si", 0.1236, 0.6264, 0.3137], ["Si", 0.3764, 0.8736, 0.3137], ["Si", 0.6236, 0.1264, 0.3137], ["Si", 0.8764, 0.3736, 0.3137], ["Si", 0.6236, 0.6264, 0.3137], ["Si", 0.8764, 0.8736, 0.3137], ["Si", 0.9986, 0.0014, 0.2699], ["Si", 0.2514, 0.2486, 0.2699], ["Si", 0.9986, 0.5014, 0.2699], ["Si", 0.2514, 0.7486, 0.2699], ["Si", 0.4986, 0.0014, 0.2699], ["Si", 0.7514, 0.2486, 0.2699], ["Si", 0.4986, 0.5014, 0.2699], ["Si", 0.7514, 0.7486, 0.2699], ["Ge", 0.1236, 0.3736, 0.2251], ["Si", 0.3764, 0.1264, 0.2251], ["Ge", 0.1236, 0.8736, 0.2251], ["Si", 0.3764, 0.6264, 0.2251], ["Ge", 0.6236, 0.3736, 0.2251], ["Si", 0.8764, 0.1264, 0.2251], ["Ge", 0.6236, 0.8736, 0.2251], ["Si", 0.8764, 0.6264, 0.2251], ["Si", 0.9986, 0.2486, 0.1793], ["Ge", 0.2514, 0.0014, 0.1793], ["Si", 0.9986, 0.7486, 0.1793], ["Ge", 0.2514, 0.5014, 0.1793], ["Si", 0.4986, 0.2486, 0.1793], ["Ge", 0.7514, 0.0014, 0.1793], ["Si", 0.4986, 0.7486, 0.1793], ["Ge", 0.7514, 0.5014, 0.1793], ["Si", 0.1236, 0.1264, 0.1345], ["Si", 0.3764, 0.3736, 0.1345], ["Si", 0.1236, 0.6264, 0.1345], ["Si", 0.3764, 0.8736, 0.1345], ["Si", 0.6236, 0.1264, 0.1345], ["Si", 0.8764, 0.3736, 0.1345], ["Si", 0.6236, 0.6264, 0.1345], ["Si", 0.8764, 0.8736, 0.1345], ["Si", 0.994, 0.0066, 0.0899], ["Si", 0.253, 0.2543, 0.0871], ["Si", 0.9979, 0.4988, 0.0898], ["Si", 0.246, 0.7571, 0.0924], ["Si", 0.4978, 0.0044, 0.0886], ["Si", 0.7513, 0.2458, 0.0877], ["Si", 0.4958, 0.4994, 0.0906], ["Si", 0.7482, 0.7506, 0.0915], ["Ge", 0.1189, 0.3778, 0.0402], ["Si", 0.3856, 0.1364, 0.0407], ["Ge", 0.125, 0.8857, 0.0466], ["Si", 0.3642, 0.6286, 0.0504], ["Ge", 0.6243, 0.3767, 0.0445], ["Si", 0.8707, 0.1174, 0.039], ["Ge", 0.6202, 0.87, 0.0454], ["Si", 0.8727, 0.627, 0.0477], ["Si", 0.0088, 0.2346, 0.9972], ["Ge", 0.2322, 0.0309, 0.9969], ["Si", 0.9948, 0.7566, 0.0077], ["Ge", 0.2159, 0.552, 0.998], ["Si", 0.5153, 0.2569, 0.9939], ["Ge", 0.7703, 0.943, 0.9909], ["Si", 0.4983, 0.7307, 0.0065], ["Ge", 0.7259, 0.53, 0.9995], ["O", 0.8432, 0.3886, 0.8652], ["Y", 0.8869, 0.2245, 0.8189], ["O", 0.6833, 0.7825, 0.6548], ["O", 0.1529, 0.6533, 0.8709], ["Ta", 0.3804, 0.5435, 0.7027], ["Y", 0.528, 0.5498, 0.5614], ["O", 0.474, 0.4198, 0.7387], ["O", 0.1908, 0.1805, 0.6399], ["O", 0.3357, 0.5181, 0.5734], ["O", 0.0275, 0.5316, 0.4979], ["O", 0.5334, 0.356, 0.5849], ["Y", 0.3476, 0.7333, 0.6133], ["O", 0.3683, 0.1724, 0.5608], ["Y", 0.0639, 0.6672, 0.6531], ["Ta", 0.2416, 0.2712, 0.8294], ["O", 0.2393, 0.0941, 0.844], ["O", 0.8759, 0.3746, 0.4622], ["O", 0.6027, 0.6354, 0.9905], ["O", 0.8824, 0.1217, 0.8868], ["O", 0.0972, 0.6754, 0.9796], ["Y", 0.077, 0.143, 0.7187], ["O", 0.6801, 0.5507, 0.8031], ["O", 0.0974, 0.7789, 0.796], ["O", 0.2795, 0.5676, 0.9453], ["O", 0.1687, 0.7023, 0.5888], ["Y", 0.0078, 0.3048, 0.6267], ["O", 0.7594, 0.4848, 0.9452], ["Y", 0.0871, 0.0888, 0.8998], ["Ta", 0.3025, 0.055, 0.655], ["Ta", 0.9918, 0.9602, 0.6273], ["Y", 0.7381, 0.7791, 0.578], ["O", 0.0277, 0.0078, 0.5011], ["O", 0.1988, 0.2711, 0.7612], ["O", 0.0712, 0.2579, 0.855], ["O", 0.1979, 0.1943, 0.4783], ["O", 0.9617, 0.8133, 0.5915], ["O", 0.3162, 0.4006, 0.6773], ["Y", 0.1408, 0.5206, 0.5556], ["Y", 0.334, 0.3305, 0.6077], ["Y", 0.6366, 0.2366, 0.6288], ["O", 0.6093, 0.1894, 0.959], ["O", 0.0448, 0.3349, 0.7026], ["O", 0.2579, 0.9894, 0.9416], ["Y", 0.6236, 0.7407, 0.7813], ["Y", 0.2364, 0.7788, 0.927], ["Ta", 0.6728, 0.1187, 0.7568], ["O", 0.4219, 0.5265, 0.8364], ["O", 0.0764, 0.8836, 0.8946], ["O", 0.5261, 0.015, 0.871], ["O", 0.3525, 0.8133, 0.8707], ["O", 0.7313, 0.9491, 0.7473], ["O", 0.4312, 0.1792, 0.6576], ["O", 0.7277, 0.2142, 0.4964], ["O", 0.5595, 0.6243, 0.905], ["Y", 0.8214, 0.5169, 0.7505], ["Y", 0.8164, 0.1178, 0.555], ["O", 0.5434, 0.4654, 0.4974], ["O", 0.8082, 0.7114, 0.7529], ["Y", 0.3947, 0.9707, 0.8202], ["O", 0.1478, 0.3241, 0.5725], ["O", 0.1801, 0.4433, 0.8159], ["O", 0.2725, 0.0593, 0.7147], ["O", 0.5172, 0.7705, 0.5695], ["Y", 0.3849, 0.2444, 0.7295], ["Y", 0.7534, 0.971, 0.8682], ["O", 0.4231, 0.7916, 0.966], ["Y", 0.7267, 0.5769, 0.8745], ["Y", 0.7548, 0.957, 0.6754], ["Y", 0.5292, 0.245, 0.5217], ["Y", 0.7752, 0.2909, 0.9221], ["O", 0.7022, 0.9286, 0.9382], ["O", 0.6162, 0.1154, 0.5724], ["O", 0.9601, 0.085, 0.7687], ["O", 0.1571, 0.9382, 0.6431], ["O", 0.7261, 0.0998, 0.8165], ["O", 0.9514, 0.2971, 0.9546], ["Y", 0.0309, 0.4655, 0.8635], ["Y", 0.1745, 0.1349, 0.542], ["O", 0.2184, 0.714, 0.4948], ["O", 0.9684, 0.4151, 0.7872], ["O", 0.3753, 0.8753, 0.4627], ["O", 0.7962, 0.9685, 0.6051], ["O", 0.1085, 0.1354, 0.9762], ["O", 0.4031, 0.2523, 0.8064], ["Y", 0.5497, 0.3986, 0.8068], ["O", 0.8987, 0.8785, 0.831], ["O", 0.267, 0.6597, 0.6734], ["O", 0.254, 0.946, 0.5518], ["O", 0.3806, 0.3459, 0.4618], ["O", 0.7187, 0.2886, 0.7686], ["O", 0.6797, 0.1376, 0.6926], ["O", 0.4263, 0.3284, 0.9603], ["O", 0.5066, 0.0534, 0.4916], ["Y", 0.1087, 0.8305, 0.536], ["O", 0.8782, 0.878, 0.4599], ["O", 0.9006, 0.8403, 0.979], ["O", 0.5084, 0.0918, 0.7612], ["O", 0.4786, 0.5709, 0.6415], ["O", 0.8205, 0.2595, 0.6022], ["O", 0.9172, 0.637, 0.8621], ["Ta", 0.6389, 0.619, 0.6622], ["O", 0.0239, 0.5683, 0.7214], ["Y", 0.4508, 0.9726, 0.5568], ["Y", 0.2981, 0.6622, 0.8154], ["Ta", 0.0243, 0.7713, 0.8513], ["O", 0.2597, 0.5477, 0.7491], ["O", 0.5322, 0.6462, 0.7155], ["Y", 0.5336, 0.8174, 0.9047], ["O", 0.5821, 0.3412, 0.8794], ["O", 0.0079, 0.0849, 0.5833], ["O", 0.7381, 0.7454, 0.5072], ["O", 0.9416, 0.088, 0.668], ["O", 0.9406, 0.8545, 0.6807], ["O", 0.4295, 0.8004, 0.7877], ["O", 0.693, 0.5966, 0.6016], ["Ta", 0.1076, 0.4402, 0.7495], ["Y", 0.4703, 0.1911, 0.9009], ["O", 0.7386, 0.5014, 0.6861], ["Y", 0.9266, 0.8684, 0.7592], ["Y", 0.4285, 0.4819, 0.908], ["O", 0.3091, 0.3152, 0.8836], ["O", 0.6679, 0.7874, 0.85], ["O", 0.0319, 0.5032, 0.6188], ["O", 0.4017, 0.9326, 0.6288]]}, "definitions": "The barrier for holes is the channel's valence edge less the insulator's, and that for electrons is the insulator's conduction edge less the channel's. By our own rule, the glass's valence edge passes over one filled level for every 20 anions, which in oxides usually puts it 0.2 to 0.7 eV under the highest, and with nitrogen can put it further. Its conduction edge passes over up to as many empty levels that are spread over fewer than ten atoms.", "run_times": ["r²SCAN and HSE06 on the channel's crystal in our DFT code (8 atoms): 120 s on 16 vCPUs (Intel Xeon).", "melt, quench and vibrations of the glass with PET-MAD, 6 runs (97 atoms): 1,615 to 3,636 s each on 4 vCPUs (AMD EPYC).", "r²SCAN relaxation of the glass in our DFT code, 6 runs (97 atoms): 122 to 611 s each on 16 vCPUs (AMD EPYC, Intel Xeon).", "levels of the glass in our DFT code, once with HSE06 and twice with dielectric-dependent PBE0, 6 runs (97 atoms): 213 to 469 s each on 16 vCPUs (AMD EPYC, Intel Xeon).", "melt and quench of the insulator on the channel with PET-MAD, 10 runs (212 atoms): 648 to 1,425 s each on 16 vCPUs (AMD EPYC, Intel Xeon).", "r²SCAN relaxation of the stack in our DFT code, 10 runs (212 atoms): 119 to 615 s each on 16 vCPUs (AMD EPYC, Intel Xeon)."]}